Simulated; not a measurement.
{"formula": "MgAgSb", "space_group": "I-4c2", "property": "point defect", "of": {"defect": "Ag on Mg's site"}, "method": {"name": "HSE06 supercell at one k-point, with the atoms held where r²SCAN left them after a search in PBEsol, and corrected for its size", "program": "VASP 6.6.1, with our DFT code for the band gap and the permittivities, and pydefect 0.10.1 for the correction"}, "notes": ["Charges from +1 to −3 were calculated, in a supercell of 96 atoms whose images lie 13.0 Å apart. There, at one mean-value k-point, away from Γ, VASP relaxed 15 defect structures with PBEsol, and then, with r²SCAN, the best at each charge that the defect held. A relaxation stops, often at its first step in the second functional, once it is predicted to gain under 4 meV more in the first or 8 meV in the second, and that gain is counted. One that runs out of steps may have up to 50 meV left. The size correction (after Kumagai and Oba) uses a static permittivity of 31 to 32 by axis.", "Where Ag has a partly filled d or f shell, its levels are less sure, since its structures and spins come from semilocal functionals, and a hybrid too can misplace such a shell.", "Only the nearest neighbours are listed, so longer bonds may be left out.", "A shallow level's depth isn't the hybrid's own, since the model takes its mass and permittivity from the study in r²SCAN."], "caution": "Some of these results are doubtful; see the notes after them.", "structure": {"cell": {"a": 9.221, "c": 12.653}, "sites": [["Mg", "16i", 0.0276, 0.2809, 0.1133], ["Ag", "4a", 0, 0, 0.25], ["Ag", "4b", 0, 0, 0], ["Ag", "8e", 0.2801, 0.2801, 0.25], ["Sb", "16i", 0.0267, 0.2661, 0.3832]], "relaxed_in": "r²SCAN", "starting_structure": "a measured one from the Crystallography Open Database"}, "values": {"host_band_gap_eV": 0.3, "stable_charges": [0, -1], "transition_levels": [{"charges": "0/-1", "above_valence_band_eV": 0.0, "below_conduction_band_eV": 0.3, "kind": "shallow acceptor"}]}, "ground_state": {"method": "r²SCAN", "program": "our DFT code", "energy_above_hull_meV_per_atom": 23, "magnetic_order": "none"}, "notes_on_the_results": {"notes": ["VASP then ran HSE06 on two of the defect's structures and on the perfect cell, with the atoms held. Those are the states that were stable in r²SCAN or might become so, with any other spin that lay lowest in PBEsol but that neither of the two could hold, and the hybrid hasn't tested any other charge. The valence-band top is the perfect cell's highest level, moved by r²SCAN's step from its k-point to the true top, and the gap of 0.3 eV is HSE06's by our DFT code. These values leave out spin–orbit coupling, which hardly changes the ground state's gap.", "As the Fermi level rises through the gap, the defect's charge goes from 0 to −1. (0/−1) is shallow: no deeper state of its hole was found, and a hydrogen-like model with a calculated band mass of 0.26 free-electron masses binds it by under 0.01 eV. No positive state was found to be stable in the gap.", "Counting from the valence-band top, the study from r²SCAN's energies, in the same gap, has (0/−1) shallow, under 0.01 eV from the valence-band top by a hydrogen-like model.", "At a charge of −1, it has 4 Ag at 2.91 to 3.08 Å and 5 Sb at 2.91 to 3.60 Å, where Mg had 4 Ag at 2.90 to 3.12 Å and 5 Sb at 2.96 to 3.42 Å.", "In HSE06 some of the charge is in a band at a charge of 0, so that state is left out.", "These further numbers aren't settled. A state at a charge of 0 isn't counted, since some of the charge is in a band. If it is counted, then by HSE06's own states, at 0 and −1, (0/−1) lies 0.04 eV inside the valence band. The energy of so spread a hole depends on the cell. At its one k-point, the perfect crystal's highest filled level lies 0.19 eV below the valence-band top, and the hole gains up to 0.06 eV by exchange with itself.", "Another form of this crystal is 3 meV per atom lower, so this one may be unstable to a distortion that this supercell can't hold.", "The remaining notes are on the crystal's structure and ground state.", "In r²SCAN, a gap as narrow as this crystal's is often half the real one, or less."], "on_the_method": {"known_error": "This sort of defect wasn't checked systematically, but donors' levels deeper than 0.1 eV were 0.3 eV from measured ones on average, and anion vacancies' 0.5 eV."}}, "run_times": {"this_property": ["Our DFT code, r²SCAN single point (24 atoms, 16 k-points): 24 s on 4 vCPUs (Intel Xeon).", "Our DFT code, HSE06 single point with band energies, 3 runs (24 atoms, 3×3×3 k-mesh): from 3.2 min (bands at 4 k-points) to 5.4 min (bands at 10 k-points) on 32 vCPUs (Intel Xeon), summing to 14 min.", "Our DFT code, r²SCAN single point with band energies (24 atoms, 75 k-points, bands at 4 k-points): 71 s on 4 vCPUs (Intel Xeon).", "Our DFT code, r²SCAN DFPT Γ-point phonons, permittivity and Born charges with their ground state (24 atoms, 75 k-points, 8×8×8 k-mesh for the density and further k-points of its own for the field's response): 21 min on 16 vCPUs (Intel Xeon).", "pydefect, finite-size charge corrections, 15 runs: 2 to 3 s each on 4 vCPUs (AMD EPYC), summing to 31 s.", "Its runs, timed or not, include those on the perfect crystal, and the semilocal search for the defect's structures."]}}